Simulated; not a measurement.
{"formula": "SrAg9Zn3", "space_group": "C2/m", "property": "optical response and colour of a metal", "method": {"name": "r²SCAN", "program": "dft", "known_error": "In our tests on 21 metals, its reflectance near 633 nm missed the measured one by 4 percentage points in the median, but by 19 to 28 in copper, TiN and AuAl₂, and in an earlier test by 38 in VN."}, "notes": ["The spectrum is that of independent particles, without local fields or spin–orbit coupling. The free electrons' damping isn't calculated, but taken as 0.1 eV. The transitions between bands are smeared by 0.1 eV, and their lifetimes, which would smooth peaks and dips, are left out.", "A reflectance is a flat surface's at normal incidence, and the colour is that of its mirror reflection in daylight. They and ε are means over polarisations. The film is free-standing and has that mean ε, and the sunlight is AM1.5G. The sphere is far smaller than the wavelength, and a value for a range is a mean over photon energy.", "r²SCAN puts the filled d bands of Ag too high, so any transitions from them begin too low, in a true metal by some tenths of an eV.", "The lowest plasmon is taken as the first energy at which ε₁ rises through zero with an ε₂ under 2, or under 5 if that zero is sharp. The strongest peak of energy loss can lie far higher."], "values": {"unscreened_plasma_energy_of_free_electrons_eV": 6.06, "least_unscreened_plasma_energy_over_polarisations_eV": 5.84, "polarisation_of_plasmon_and_onset": "none, as they are those of the mean ε", "lowest_plasmon_eV": 7.46, "interband_onset_eV": null, "reflectance_percent": {"450 nm": 76, "550 nm": 82, "633 nm": 82, "650 nm": 82}, "permittivity_at_633_nm": {"ε1": -19, "ε2": 11}, "interband_ε2": {"0.5 eV": 95, "0.75 eV": 54, "1 eV": 34, "1.25 eV": 28, "1.5 eV": 18, "2 eV": 9.5, "3 eV": 3.1, "5 eV": 4.2}, "plasmonic_quality_−ε1/ε2_at_633_nm": 1.8, "colour_CIELAB": {"L*": 92, "a*": -1, "b*": 4, "C*": 4}, "sunlight_absorbed_by_an_opaque_piece_percent": 18, "daylight_through_a_10_nm_film_percent": 35, "width_of_hyperbolic_range_eV": 0.0, "absorption_of_a_small_sphere_in_water_um2_per_um3": {"400 to 700 nm": 21, "700 to 1350 nm": 2.4}, "mean_interband_ε2_from_800_to_2500_nm": 41}, "structure": {"cell": {"a": 5.267, "b": 13.549, "c": 7.034, "beta": 109.4}, "sites": [["Sr", "2a", 0, 0, 0], ["Ag", "2c", 0, 0, 0.5], ["Ag", "8j", 0.0946, 0.3874, 0.2207], ["Ag", "8j", 0.1552, 0.1792, 0.3471], ["Zn", "2d", 0, 0.5, 0.5], ["Zn", "4e", 0.25, 0.25, 0]], "relaxed_in": "r²SCAN", "starting_structure": "a calculated one from the Alexandria database"}, "ground_state": {"method": "r²SCAN", "program": "dft", "energy_above_hull_meV_per_atom": 0, "magnetic_order": "none"}, "notes_on_the_results": {"notes": ["The free electrons' plasma energy is 6.06 eV (6.3 at 19° from c, 6.0 at 38° from a and 5.8 along b). The mean ε₁ first rises through zero at 4.08 eV, but with an ε₂ of 3.6 that is too damped to count as a plasmon. With such a loss a zero counts only if its width is under a fifth of its energy, and this one's width is more than that energy. The lowest zero that is sharp, or has little loss, is the plasmon at 7.46 eV.", "Up to 8 eV, the mean ε₂ of the transitions between bands has a local peak of 4.6 at 4.5 eV. It is already over 1 at 0.3 eV, the lowest energy that is looked at, so no onset is given. A clear window, in which it stays under 1 just above the plasmon, is looked for only where the plasmon lies under 5 eV.", "At 633 nm, depending on the polarisation, the reflectance runs from 79 to 83%, a contrast of 4 points.", "Between 0.5 and 5 eV, a small sphere of it in water absorbs with its most prominent peak at 3.48 eV, where its cross-section for each volume is 165 μm² per μm³ and ε is −3.3 + 1.8i for the polarisation that absorbs most. The sphere's plasmon needs ε₁ near −3.5 and a small ε₂.", "From 4.02 eV to 4.42 eV, ε₁ is negative for one polarisation and positive for another, and that is the widest of several such stretches. But to count as hyperbolic it has to be larger in size than ε₂ in both, and no such range is 0.05 eV wide. Within that stretch it comes nearest at 4.31 eV, where ε is −0.21 + 4.7i along b and 0.18 + 3.9i at 37° from c."]}, "run_times": {"this_property": ["r²SCAN single point with independent-particle optics (13 atoms, 324 k-points, 186 bands, k·p interpolation between the k-points): 99 s on 16 vCPUs (AMD EPYC)."]}}